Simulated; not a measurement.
{"formula": "MgPd2CuH", "space_group": "P4/mmm", "property": "orbital make-up of the electronic states", "method": {"name": "r²SCAN, with Löwdin's projections of the states", "program": "our DFT code", "known_error": "In our tests on 61 crystals, our DFT code and VASP agreed within 0.05 eV on a centre and 1 point on a share nine times in ten, but another choice of orbitals often changes a share by 10 to 60% of itself, and typically moves a centre by 0.1 eV, or by 0.3 for an early metal's d and 0.7 for a metal's p."}, "notes": ["Our DFT code projects the states on free atoms' orbitals, made orthogonal by Löwdin's method, and our own script averages over energy, so counts and shares are approximate.", "A shell's centre is the mean energy of the middle 80% of its filled states, over all its element's atoms, and its marks are the means around their 10% and 90% points. Its count includes its share of the bonds, so a formally empty shell has one too.", "Energies are from the Fermi level, and states are counted down to −12 eV. A shell may have gaps between its marks, so its centre is a mean and needn't be a level. Weight in a distant band can pull a mark far out, and the centre too.", "Densities of states are of both spins, and are converged to about 5%, except beside narrow peaks and in dips. Those at the Fermi level are averaged over about 0.1 eV, so beside a steep edge they take in its tail."], "caution": "Some of these results are doubtful; see the notes after them.", "values": {"filled_shells": {"Pd 4d": {"electrons_per_atom": 9.5, "centre_eV": -3.49, "lower_mark_eV": -5.2, "upper_mark_eV": -1.9}, "Cu 3d": {"electrons_per_atom": 9.8, "centre_eV": -3.26, "lower_mark_eV": -4.7, "upper_mark_eV": -2.1}, "H 1s": {"electrons_per_atom": 1.1, "centre_eV": -8.09, "lower_mark_eV": -9.7, "upper_mark_eV": -2.7}}, "states_at_the_fermi_level_per_eV_per_atom": 0.14, "mean_states_per_eV_per_atom_in_ranges_from_the_fermi_level": {"−1.5 to 0 eV": 0.21, "−0.3 to 0 eV": 0.1, "0 to 0.3 eV": 0.18, "0 to 1.5 eV": 0.25}, "shares_at_the_fermi_level_percent": {"Pd 4d": 19, "Cu 3d": 8, "H 1s": 4, "the rest": 69}, "states_at_the_fermi_level_per_eV_per_atom_of_its_element": {"Pd 4d": 0.067, "Cu 3d": 0.052, "H 1s": 0.027}}, "structure": {"cell": {"a": 4.034, "c": 3.662}, "sites": [["Mg", "1a", 0, 0, 0], ["Pd", "2e", 0, 0.5, 0.5], ["Cu", "1c", 0.5, 0.5, 0], ["H", "1d", 0.5, 0.5, 0.5]], "relaxed_in": "r²SCAN", "starting_structure": "a calculated one from the Open Quantum Materials Database"}, "ground_state": {"method": "r²SCAN", "program": "our DFT code", "energy_above_hull_meV_per_atom": 0, "magnetic_order": "none"}, "notes_on_the_results": {"notes": ["Within 1.5 eV of the Fermi level the density of states, per eV and atom and averaged over about 0.1 eV, is highest (0.64) at the lower end of that range. Within 1.5 eV of the Fermi level it is lowest (0.088) at −0.45 eV.", "The rest of the states lies in shells that aren't named, such as most elements' outer s, or in no orbital, as between the atoms. At the Fermi level it is so large that the named shells are a poor description. Most metals' empty p shells aren't projected on, so their neighbours' counts and shares take in part of that weight."]}, "run_times": {"this_property": ["Our DFT code, r²SCAN single point with density of states (5 atoms, 810 k-points, 4,608-point k-mesh for the density of states): 34 s on 4 vCPUs (Intel Xeon)."]}}